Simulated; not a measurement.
{"formula": "RbBr", "space_group": "Fm-3m", "property": "an insulator's band gap by Slater's half-occupation idea, a semilocal stand-in for GW", "method": {"name": "the DFT-1/2 method, starting from the crystal as relaxed in r²SCAN+rVV10", "program": "VASP 6.6.1; Quantum ESPRESSO 7.5 for the free atoms' tabulated potentials", "run_in": "PBEsol-1/2", "in_general": "Ferreira, Marques and Teles's method (2008) adds to PBEsol the change in an atom's potential on losing half an electron, cut off to give the widest gap. It is self-consistent, without spin–orbit coupling. Against Tran and Blaha's measured gaps (2017), ours average 0.3 eV too wide for 32 semiconductors (at worst 1.0), and too narrow for five wide-gap oxides (0.5), seven wide-gap halides (1.0), and copper(I) oxide and halides (0.9). Quantum ESPRESSO's atomic code gives that change in the potential, and VASP the levels. Our own scripts trim the change, add it to the PAW data, choose the shells and radii, and find the band edges.", "caveats": ["Its base functional and its rule for d shells were kept here partly because the alternatives overshot measured gaps further, and this crystal may have been among those compared."]}, "values": {"band_gap_in_PBEsol-1/2_in_eV": 6.66, "excess_of_the_least_direct_gap_over_the_band_gap_in_PBEsol-1/2_in_eV": 0}, "structure": {"cell": {"a": 6.847}, "sites": [["Rb", "4a", 0, 0, 0], ["Br", "4b", 0.5, 0.5, 0.5]], "relaxed_in": "r²SCAN+rVV10", "starting_structure": "a measured one from the Crystallography Open Database"}, "notes_on_the_results": {"notes": ["Band gap in PBEsol-1/2, by VASP, on the structure that r²SCAN+rVV10 gave: 6.66 eV, direct, at Γ.", "In plain PBEsol, the valence top's projection on the atoms' orbitals is 97% Br p. Half an electron was taken from Br 4p.", "The radius was scanned on a coarser k-mesh, where plain PBEsol gives a gap of 4.22 eV. With Br 4p's potential cut off at 1.85, 2.16 and 2.53 Å, the gap is 6.44, 6.66 and 6.39 eV, so 2.14 Å was taken, at the peak of a curve through those.", "With the correction, the projection is 97% Br p at the valence top, and 79% Rb s and 21% Br s at the conduction bottom. Only 43% of the bottom projects on the atoms' orbitals, so much of it lies outside their spheres, which those shares don't show.", "Band gap in r²SCAN+rVV10 itself, by our DFT code in the ground state: 4.86 eV, direct, at Γ."]}, "run_times": {"this_calculation": ["VASP, PBEsol-1/2 ground state and band-edge search, with the coarser runs that choose the correction (2 atoms, 5×5×5 k-mesh): 35 s on 16 vCPUs (AMD EPYC)."]}}